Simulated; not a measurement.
{"formula": "ZrS3", "space_group": "Cmcm", "property": "one free layer's structure and bands, and the energy to peel it off the crystal", "method": {"name": "r²SCAN+rVV10, with HSE06 for the gap that is marked so", "program": "dft", "known_error": "In our tests its exfoliation energies lay within the wide scatter of measurements for three crystals and 35% under the one measurement for a fourth, the gaps of 11 monolayers were on average a fifth narrower than tunnelling spectra give on a substrate (which itself narrows them), and the ionisation energies of three dichalcogenides were within 0.15 eV of the usual values on a substrate, so that with the narrow gaps their affinities came out 0.4 to 0.6 eV too large, while wide-gap BN's ionisation energy was 1.5 eV too small. Those tests were all without HSE06."}, "notes": ["X lies along the layer's a, and Y along its b.", "The layer's values leave out spin–orbit coupling.", "The shortest contact between the crystal's layers is S–S.", "The layer was relaxed with about 14 Å of vacuum between its images, keeping its symmetry, and wasn't tested for distortions or unstable vibrations. Its cell is converged to about 0.3% by its stress, with any steps made between relaxations in fixed cells.", "The space group and the ground state are the bulk crystal's, as are the sizes of the errors in the later notes, though their warnings about the method hold for the layer too.", "The remaining notes are on the crystal's structure and ground state.", "The gap in r²SCAN+rVV10 is typically 20 to 30% too narrow, by our tests."], "caution": "Some of these results are doubtful; see the notes after them.", "values": {"exfoliation_energy_meV_per_Å2": 17.3, "exfoliation_energy_meV_per_atom": 40, "exfoliation_energy_from_a_better_stacking_meV_per_Å2": 20.3, "layer_band_gap_eV": 1.49, "layer_gap_is_direct": null, "layer_least_direct_gap_eV": 1.53, "layer_least_direct_gap_at": "Γ", "layer_band_gap_hse06_eV": 2.02, "layer_ionisation_energy_eV": 6.31, "layer_electron_affinity_eV": 4.82, "layer_magnetic_order": "none", "layer_thickness_between_outermost_nuclei_Å": 5.91, "layer_strain_when_freed_percent": {"least": -0.1, "greatest": 0.2}, "layer_spacing_in_the_crystal_Å": 9.12, "shortest_contact_between_layers_Å": 3.7}, "structure": {"free_layer": {"layer_group_in_its_standard_setting": "pmmn", "cell": {"a": 3.635, "b": 5.155, "gamma": 90.0}, "columns": ["element", "x", "y", "height_Å"], "atoms": [["Zr", 0.25, 0.75, -1.383], ["Zr", 0.75, 0.25, 1.383], ["S", 0.75, 0.5492, -2.953], ["S", 0.75, 0.9508, -2.953], ["S", 0.25, 0.25, -0.485], ["S", 0.75, 0.75, 0.485], ["S", 0.25, 0.0492, 2.953], ["S", 0.25, 0.4508, 2.953]], "relaxed_in": "r²SCAN+rVV10"}, "bulk_crystal": {"cell": {"a": 5.144, "b": 18.237, "c": 3.637}, "sites": [["Zr", "4c", 0, 0.1742, 0.25], ["S", "4c", 0, 0.7233, 0.25], ["S", "8g", 0.2015, 0.9118, 0.25]], "relaxed_in": "r²SCAN+rVV10", "starting_structure": "a calculated one from the Alexandria database"}}, "ground_state": {"method": "r²SCAN+rVV10", "program": "dft", "energy_above_hull_meV_per_atom": 7, "magnetic_order": "none"}, "notes_on_the_results": {"notes": ["By an estimate from runs of rigid layers, the crystal would gain 3.0 meV/Å² by sliding its layers to another stacking.", "The layer's gap comes out indirect, with its valence top at a point 0.4 of the way from Γ to Y and its conduction bottom at Γ, but by under 0.1 eV, too little for the method to settle.", "In HSE06, by the DFT code, at the same positions and without spin–orbit coupling, the layer's gap is 2.02 eV, direct or nearly so. The crystal's gap in HSE06 is 1.82 eV.", "The remaining notes are on the crystal's structure and ground state.", "The crystal lies 7 meV per atom above another structure of this formula, one from the Materials Project in space group P2_1/m."]}, "run_times": {"this_property": ["r²SCAN+rVV10 single point, 24 runs (8 atoms): from 4 s to 12 s (both of those: 105 k-points) on 4 vCPUs, summing to 3.2 min.", "r²SCAN+rVV10 relaxation in a fixed cell, 4 runs (8 atoms, 35 k-points, cell with vacuum): from 10 s (4 steps) to 14 s (5 steps) on 4 vCPUs, summing to 44 s.", "r²SCAN+rVV10 single point with band energies (8 atoms, 35 k-points, bands at 59 k-points, cell with vacuum): 8 s on 16 vCPUs (AMD EPYC).", "r²SCAN+rVV10 single point with band energies (8 atoms, 35 k-points, bands at 22 k-points, cell with vacuum): 12 s on 4 vCPUs (Intel Xeon).", "HSE06 single point with band energies (8 atoms, 50 k-points, bands at 1 k-point): 20 s on 32 vCPUs (AMD EPYC).", "HSE06 single point with band energies (8 atoms, 96 k-points, bands at 1 k-point): 18 s on 16 vCPUs (AMD EPYC).", "Together these used 34 vCPU-minutes."]}}